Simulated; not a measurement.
{"formula": "MgNiO2", "space_group": "I4_1/amd", "property": "surface energy and band edges", "of": {"face": "(1 0 0)", "termination": "MgNiO2, with MgNiO2 at 2.10 Å beneath it as cut"}, "method": {"name": "r²SCAN+U (U = 2.4 eV on Ni) on a slab, with HSE06 for the band edges that are marked so", "program": "dft", "known_error": "Magnets with a gap are untested, and on ten faces of other crystals ionisation energies were on average 0.8 eV too low in r²SCAN and 0.4 eV off in HSE06, and up to 1.7 and 1.1 too low. No slab in those tests had a U."}, "notes": ["The slab was started in the crystal's magnetic order, and no other was tried at the face.", "The band edges are the crystal's own, and leave out the face's states in the gap.", "The moments are sizes, for each element's outermost atoms, however deep those lie. Each is within a sphere whose radius is about 0.4 of its atom's shortest bond, so a change in that bond at the face changes the value by that alone.", "The cut breaks 11.4 Mg–O (2.10 Å) and 11.4 Ni–O (2.10 Å) bonds per nm², for the two new faces together.", "With a U, the d or f electrons at a face may have several states, and no other was sought.", "The slab is bare and stoichiometric. A learned potential (PET-OMat) chose its cut and starting positions, from which r²SCAN+U relaxed it, with its middle held. A reconstruction may have been missed.", "The remaining notes are on the crystal's structure and ground state.", "In our tests on oxides of divalent Mn or Ni, the gap in r²SCAN with a U was mostly too narrow, by up to 1.8 eV.", "r²SCAN+U can choose the wrong magnetic order, or give one to a crystal that really has none."], "structure": {"origin_choice": 2, "cell": {"a": 4.191, "c": 8.371}, "sites": [["Mg", "4a", 0, 0.75, 0.125], ["Ni", "4b", 0, 0.25, 0.375], ["O", "8e", 0, 0.25, 0.1244]], "relaxed_in": "r²SCAN+U (U = 2.4 eV on Ni)", "starting_structure": "a calculated one from the Alexandria database", "slab": {"atoms": 128, "thickness_A": 16.8, "surface_cell": {"a": 8.37, "b": 8.38, "gamma": 90.0}}}, "values": {"surface_energy_J_per_m2": 1.12, "ionisation_energy_eV": 5.24, "electron_affinity_eV": 1.39, "ionisation_energy_hse06_eV": 5.75, "electron_affinity_hse06_eV": 0.75, "gap_at_face_eV": 3.12, "filled_surface_states_above_valence_top_eV": 0.21, "empty_surface_states_below_conduction_bottom_eV": 0.52, "tensile_surface_stress_averaged_over_directions_N_per_m": 3.5, "outer_atoms_move_out_from_slab_middle_A": {"Mg": -0.04, "Ni": -0.03, "O": 0.01}, "moment_within_spheres_of_topmost_atoms_μB": {"Ni": 1.65}, "their_moment_within_spheres_in_the_crystal_μB": {"Ni": 1.66}}, "ground_state": {"method": "r²SCAN+U", "program": "dft", "energy_above_hull_meV_per_atom": 0, "magnetic_order": "antiferromagnetic"}, "run_times": {"this_property": ["The learned potential PET-OMat, first guess at the structure, which DFT may not use (16 atoms): 7 s on 4 vCPUs (AMD EPYC).", "The learned potential PET-OMat, screening and relaxations of candidate slabs, 4 runs: from 31 s (at most 96 atoms, 1 face) to 88 s (at most 200 atoms, 4 faces) on 16 vCPUs (AMD EPYC), summing to 3.9 min.", "r²SCAN+U relaxation in a fixed cell, 8 runs (spin-polarised, cell with vacuum): from 22 s (48 atoms, 9 k-points, 4 steps) to 85 s (128 atoms, 4 k-points, 3 steps) on 16 vCPUs (AMD EPYC), summing to 6.4 min.", "r²SCAN+U single point, 12 runs (spin-polarised, cell with vacuum): from 14 s (48 atoms, 6 k-points) to 2.1 min (128 atoms, 9 k-points) on 16 vCPUs (AMD EPYC), summing to 9.1 min.", "r²SCAN+U single point, 3 runs (16 atoms, spin-polarised): from 16 s (108 k-points) to 21 s (84 k-points) on 4 vCPUs (AMD EPYC), summing to 55 s.", "r²SCAN+U single point with band energies, 4 runs (spin-polarised, cell with vacuum): from 1.8 min (80 atoms, 12 k-points, bands at 29 k-points) to 4.3 min (128 atoms, 9 k-points, bands at 20 k-points) on 16 vCPUs (AMD EPYC), summing to 11 min.", "r²SCAN+U single point with band energies, 2 runs (16 atoms, bands at 1 k-point, spin-polarised): 11 s (48 k-points) and 12 s (40 k-points) on 4 vCPUs (AMD EPYC).", "HSE06 single point with band energies (16 atoms, 40 k-points, bands at 8 k-points, spin-polarised): 27 s on 16 vCPUs (AMD EPYC).", "HSE06 single point, 4 runs (spin-polarised, cell with vacuum): from 2.4 min (48 atoms, 9 k-points) to 3.8 min (80 atoms, 4 k-points) on 16 vCPUs (AMD EPYC), summing to 12 min.", "Together these used 12 vCPU-hours.", "These runs were for 4 cuts of its faces together."]}}